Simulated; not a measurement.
{"step": "MoI4* → MoI3* + I*", "face": "tetragonal MoSi₂(112)", "about": "Part of a network of reactions for the thermal atomic layer deposition of MoSi2 on itself. The slab was cut from the crystal at rev-vdW-DF2's lattice (a = 3.215, c = 7.867 Å), and is 8.3 Å thick, with its lowest 57% of atoms held and Si outermost. In rev-vdW-DF2 it had the lowest surface energy of 19 endings of 9 low-index faces that aren't polar, each in its smallest cell, at chemical potentials midway between those of the film's equilibria with its two neighbouring solids. In rev-vdW-DF2's tests of this slab with Cl, CO and an adatom, a finer k-mesh than the energies' moved an energy of adsorption by up to 0.02 eV (1.8%), a wider cell (where the site was the same) by 0.03 eV (2.3%), and more held layers by 0.09 eV (7.4%), where the percentages are of those energies' mean size. Its outer atoms shift off their symmetric places, in patterns that lie within 0.02 eV a cell of one another. The film is taken to be this form of the crystal, though it may grow in another, or be amorphous.", "method": "Plane-wave PAW DFT in our DFT code. rev-vdW-DF2 made the structures and vibrations, from starts that learned potentials proposed, and r²SCAN+rVV10, optB88-vdW and RPBE are single points on those structures. optB88-vdW is close kin to rev-vdW-DF2, so their agreement shows little, and RPBE has no dispersion, so it binds large fragments too weakly. A star marks what is adsorbed. Each fragment is alone in its cell on a clean face, where a film that grows is crowded and rough. Energies are electronic, with no zero-point energy unless they say so. The slab is Mo24Si60, with its lowest 48 atoms held, in a cell of 1.24 nm² by 25 Å, with a dipole correction. Its k-mesh is 2×2 shifted for structures and 3×3 for energies, which are extrapolated from a Gaussian smearing of 0.2 eV. Each energy had a search for lower electronic states. rev-vdW-DF2's also tested for a magnet, and the other methods have spin only where it found one. Wavenumbers are with the slab held still, so by the reduced mass the stretch of a bond to one of its atoms is too low, by up to about half where that atom is much the lighter. Reactants and products are each at their lowest found, and apart, from runs that aren't among those timed here. For a metal complex that any cycle doses, a whole silane, H2, O2, O3 and N2O, that is only among the forms in which it lands from the gas. Free molecules and solids were relaxed in rev-vdW-DF2 too, in cells and meshes of their own, and each method has one cutoff for them and the slab. Atoms count as bonded within 1.22 times the sum of their covalent radii plus 0.1 Å, and hollows of different stacking aren't told apart.", "search": "The learned potential PET-MAD began 18 scans and 40 guesses with the bonds half made, and refined the lowest, which it also tried at 24 other places. Another learned potential climbed from 32 copies of the lowest tops. DFT tried 3 of the lowest paths, and a lower one may exist. Moves between sites and conformers are taken to be faster than the step. One calculator jumped between all these structures, which is the likely cause of any warning on its trajectory's energy.", "known_errors": ["Against 15 barriers of small molecules on Ru, Rh, Ir and NiAl, derived from measurements (three are those of functionals that match molecular beams, one of them RPBE), the mean absolute error was 0.41 eV (46% of the mean size) in rev-vdW-DF2, 0.50 (55%) in r²SCAN+rVV10, 0.35 (39%) in optB88-vdW and 0.16 (18%) in RPBE. On average rev-vdW-DF2 put the 7 from the gas 0.56 eV (77%) too low, the 5 splittings on the surface 0.29 eV (31%) too low and the 3 recombinations 0.28 eV (22%) too high. In rev-vdW-DF2, 29 differences between them of over 0.2 eV (0.87 on average) were 58% off, and 86% had the right sign. So rev-vdW-DF2 missed our pass mark (0.2 eV and 25%, with differences under 50% off and 85% right in sign). RPBE met it. Trends between faces are barely tested. No measured case had a halogen, a precursor or a large ligand, or was on Mo or a silicide.", "In all 26 whole reactions that were checked against tabulated enthalpies (of metal halides, carbonyls and RuO₄), all four methods put the way from the gaseous precursor to the film too far uphill, by a mean 1.6 to 1.9 eV a molecule (47% to 57% of the mean size). Their spread doesn't show this error, and how it's shared among the steps is unknown.", "A random 162 steps were searched again on PET-MAD alone, about three times as hard and from another seed. In rev-vdW-DF2 its top was over 0.1 eV lower (about 14% of a typical barrier) in 24, and that much higher in 11. Only 10 of the lower ones were converged saddles that lead to the products, and those were at most 0.5 eV lower.", "As a test of the program alone, VASP made r²SCAN+rVV10 single points on the same structures for 1099 steps of smaller fragments without spin. Its barriers differed from our DFT code's by a mean 0.004 eV (0.6% of their mean size), and by at most 0.03."], "outcome": "On the lowest proposed path DFT found no saddle, and its start relaxed straight to the products. The top is no stationary point: DFT relaxed it with its reacting coordinates held where PET-MAD's path was highest, and with springs on any other bond within the adsorbate that was about to part.", "top_above_the_reactants_eV": {"rev-vdW-DF2": -0.02, "r²SCAN+rVV10": 0.17, "optB88-vdW": 0.0, "RPBE": 0.06, "range": "0.19 eV, of values near zero (0.19 eV without RPBE)"}, "top_above_the_free_molecule_eV": {"rev-vdW-DF2": -3.45, "r²SCAN+rVV10": -3.32, "optB88-vdW": -3.39, "RPBE": -1.6, "range": "1.85 eV, 63% of their mean size (0.13 eV without RPBE)", "signs": "agree"}, "reaction_energy_eV": {"rev-vdW-DF2": -1.92, "r²SCAN+rVV10": -1.95, "optB88-vdW": -1.79, "RPBE": -2.13, "range": "0.34 eV, 17% of their mean size (0.16 eV without RPBE)", "signs": "agree"}, "rates": {"about": "By transition-state theory, at kT/h over the highest in free energy of the top and the two sides, with no tunnelling, diffusion or count of equivalent paths. Where two fragments meet, a constant is per site, and is to be multiplied by both coverages. The adsorbate's atoms vibrate harmonically on a rigid slab, with imaginary modes and those under 50 cm⁻¹ raised to that, which understates the entropy of what is loosely bound.", "°C": [200, 300, 400], "forward": {"rev-vdW-DF2_zero_point_change_to_the_top_eV": 0.0, "rev-vdW-DF2_prefactor_over_the_top_at_300_°C_per_s": "1.3e+12", "log10_rate_constant_per_s": {"rev-vdW-DF2": [12.3, 12.3, 12.3], "r²SCAN+rVV10": [10.4, 10.7, 10.9], "optB88-vdW": [12.1, 12.1, 12.1], "RPBE": [11.5, 11.6, 11.7], "range": [1.9, 1.6, 1.4], "range_without_RPBE": [1.9, 1.6, 1.4]}}, "backward": {"rev-vdW-DF2_zero_point_change_to_the_top_eV": -0.01, "rev-vdW-DF2_prefactor_over_the_top_at_300_°C_per_s": "1.7e+12", "log10_rate_constant_per_s": {"rev-vdW-DF2": [-7.9, -4.4, -1.9], "r²SCAN+rVV10": [-10.3, -6.3, -3.6], "optB88-vdW": [-6.8, -3.5, -1.1], "RPBE": [-11.0, -6.9, -4.0], "range": [4.2, 3.4, 2.9], "range_without_RPBE": [3.5, 2.8, 2.5]}}, "from_the_gas": {"about": "Of an ideal gas that is trapped at every collision, and then either leaves or takes this step, on 15 sites a nm².", "collisions_per_site_and_s_at_10_Pa": [3300.0, 3000.0, 2800.0], "log10_chance_per_collision": {"rev-vdW-DF2": [0.0, 0.0, 0.0], "r²SCAN+rVV10": [0.0, 0.0, 0.0], "optB88-vdW": [0.0, 0.0, 0.0], "RPBE": [0.0, 0.0, 0.0], "range": [0.0, 0.0, 0.0], "range_without_RPBE": [0.0, 0.0, 0.0]}}}, "in_rev-vdW-DF2": {"apart": {"MoI4*": "Mo to 1 Mo and 2 Si; I to 1 Si (×4)", "MoI3*": "Mo to 2 Mo and 5 Si; I to 1 Si (×2); I to 2 Si", "I*": "I to 1 Si"}, "along_the_path": {"top": {"eV_against_the_top_on_the_structures_mesh": 0.0, "parting_Mo1–I2_Å": 3.44, "bonded": "Mo to 1 Mo and 3 Si; I to 1 Si (×4)"}, "after": {"eV_against_the_top_on_the_structures_mesh": -1.97, "parting_Mo1–I2_Å": 4.73, "bonded": "Mo to 2 Mo and 5 Si; I to 1 Si (×4)"}}, "at_the_top": {"bonds_to_the_slab_Å": {"Mo1–Si(s)": [2.47, 2.65, 2.86], "Mo1–Mo(s)": [2.5], "I2–Si(s)": [2.67], "I3–Si(s)": [2.63], "I4–Si(s)": [2.72], "I5–Si(s)": [2.73]}, "own_bonds_Å": {"Mo1–I3": 3.01, "Mo1–I4": 2.93, "Mo1–I5": 2.81}, "bader_charge_e": -0.83, "bader_charges_e": {"Mo1": 0.58, "I2": -0.37, "I3": -0.36, "I4": -0.35, "I5": -0.33}, "work_function_eV": {"clean": 4.58, "with_it": 4.8}, "d_band_centre_of_the_bonded_atoms_when_clean_eV": -0.28, "largest_move_of_a_slab_atom_Å": 0.28, "wavenumbers_cm-1": "33i 30 32 43 54 67 73 75 89 100 105 109 137 188 213", "structure_Å": "Mo1 0.00 0.00 1.25; I2 -0.12 3.19 2.54; I3 -0.42 -2.59 2.74; I4 -2.66 0.35 2.42; I5 2.40 -0.06 2.73; Mo(s) 0.48 -0.69 -1.10; Si(s) -0.47 1.75 -0.42; Si(s) 2.25 0.86 0.17; Si(s) -0.82 -2.50 0.15; Si(s) -0.85 4.05 0.12; Si(s) -3.92 0.74 0.04"}}, "notes": ["Past the top further bonds part, to give MoI2* + 2 I*, so the path doesn't end at the equation's products, and any backward rate follows only from detailed balance."], "doubts": ["Some of these results are doubtful; see the notes after them."], "notes_on_the_results": {"doubts": ["On PET-MAD the molecule broke as it landed in 25 of 112 tries, so it probably also has a faster way to split than this one."]}, "run_times": ["a search for a fragment's poses with the learned potential PET-MAD (89 atoms): 1,385 s on 16 vCPUs (AMD EPYC).", "a search for a step's saddles with the learned potential PET-MAD (89 atoms): 1,209 s on 16 vCPUs (AMD EPYC).", "rev-vdW-DF2 search for a saddle and its ends in our DFT code, with the learned potential PET-MAD choosing the steps (89 atoms): 2,141 s on 16 vCPUs (AMD EPYC).", "rev-vdW-DF2 relaxation of a slab in our DFT code (84 atoms): 23 s on 16 vCPUs (AMD EPYC).", "rev-vdW-DF2 single point on a slab in our DFT code, with a search for lower electronic states, 3 runs (84 to 89 atoms): 16 to 296 s each on 16 vCPUs (AMD EPYC).", "r²SCAN+rVV10 single point on a slab in our DFT code, with a search for lower electronic states, 2 runs (84 to 89 atoms): 92 to 149 s each on 16 vCPUs (AMD EPYC).", "optB88-vdW single point on a slab in our DFT code, with a search for lower electronic states, 2 runs (84 to 89 atoms): 29 to 56 s each on 16 vCPUs (AMD EPYC).", "RPBE single point on a slab in our DFT code, with a search for lower electronic states, 2 runs (84 to 89 atoms): 41 to 48 s each on 16 vCPUs (AMD EPYC).", "searches for saddles and their ends with a learned potential, and not DFT (89 atoms): 24 s on one shared H100.", "rev-vdW-DF2 force constants of an adsorbate by finite differences in our DFT code (89 atoms): 455 s on 16 vCPUs (AMD EPYC)."]}